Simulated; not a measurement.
{"formula": "Sr2Mg15Ag2", "space_group": "R-3m", "property": "Bader charges", "method": {"name": "r²SCAN, with Bader's analysis of the density", "program": "our DFT code", "known_error": "In our tests on over 100 crystals, our DFT code's and VASP's mean charges of an element differed by 0.01 e in the median, and by about 0.3 e at most, in perchlorates, where our DFT code's match a calculation with all the electrons."}, "notes": ["A Bader charge is not an oxidation state: in a salt it's usually smaller, and in an alloy it also counts how the atoms share the space.", "Our own script averages the atoms' charges, and gives any maximum of the density on a bond between two like atoms of a non-metal or metalloid to those atoms.", "Electrons between the atoms, as in an electride, count as an atom's unless the density has a maximum there."], "caution": "Some of these results are doubtful; see the notes after them.", "values": {"mean_charges_e": {"Sr": 1.29, "Mg": null, "Ag": -1.53}, "mean_basin_volumes_Å3": {"Sr": 23.4, "Mg": 15.5, "Ag": 36.5}, "electrons_outside_the_atoms_per_formula_unit": null}, "structure": {"cell": {"a": 10.351, "c": 15.195}, "sites": [["Sr", "6c", 0, 0, 0.3342], ["Mg", "9d", 0.5, 0, 0.5], ["Mg", "18f", 0.2899, 0, 0], ["Mg", "18h", 0.1648, 0.8352, 0.1803], ["Ag", "6c", 0, 0, 0.0973]], "relaxed_in": "r²SCAN", "starting_structure": "a calculated one from the Alexandria database"}, "ground_state": {"method": "r²SCAN", "program": "our DFT code", "energy_above_hull_meV_per_atom": 61, "magnetic_order": "none"}, "notes_on_the_results": {"notes": ["The density has maxima away from the nuclei, whose 11.39 electrons per formula unit belong to no atom.", "Some are so faint that a small change of the density could remove them. Mg has +0.79 e with them and about +0.61 without, so its charge is not settled.", "The basins leave out 25% of the cell, where the density is under 0.001 electrons per bohr³ or belongs to no atom."]}, "run_times": {"this_property": ["Our DFT code, r²SCAN single point with Bader charges (19 atoms, 200 k-points): 58 s on 16 vCPUs (Intel Xeon)."]}}